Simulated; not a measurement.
{"formula": "Ca2CuAuN", "space_group": "P2_1/m", "property": "relaxed structure and formation energy", "method": {"name": "r²SCAN", "program": "dft", "known_error": "On compounds other than oxides and halides in our tests, it missed measured formation enthalpies by 0.06 eV per atom and volumes by 1.6% on average. Its competing phases and elements may have used any of our builds. Put on one zero, their energies agreed within 0.13 meV per atom in nine of ten, but about one magnetic run in fifty ended in another state."}, "notes": ["A learned potential took the relaxation's first steps, and DFT finished it. No distortion of lower symmetry was looked for, except any that an order of spins or orbitals brings, so the crystal may be unstable against one.", "The values with spin–orbit coupling rest on a further run, with no atom moved. All the others leave it out.", "The hull is built from a list of measured and predicted phases of these elements, in the same method. Most of those were relaxed by a learned potential and then loosely by DFT, which in a few left the potential's cell as it was.", "In our tests the cohesive energies of 22 transition metals missed by 0.4 eV per atom on average, and a compound carries its elements' errors in proportion.", "The states at the Fermi level are averaged over about 0.1 eV.", "A label such as Ca1 counts that element's sites, in the structure's order.", "The formation energy is relative to fcc Ca, fcc Cu, fcc Au and N₂ molecules.", "Our list of phases has no other structure of this formula, so none was compared."], "values": {"formation_energy_eV_per_atom": -0.65, "energy_above_hull_meV_per_atom": 86, "cohesive_energy_eV_per_atom": 3.9, "band_gap_eV": 0.0, "states_at_fermi_level_per_eV_per_atom": 0.48, "unenhanced_sommerfeld_coefficient_mJ_per_K2_per_mol_of_atoms": 1.12, "density_g_per_cm3": 6.01, "volume_Å3_per_atom": 19.58, "magnetic_order": "none", "formation_energy_with_spin_orbit_eV_per_atom": -0.651, "band_gap_with_spin_orbit_eV": 0.0, "states_at_fermi_level_with_spin_orbit_per_eV_per_atom": 0.5, "dimensions_of_bonding": 3, "is_polar": false, "nearest_neighbours_Å": {"Cu–N": 1.85, "Ca–N": 2.35, "Cu–Au": 2.49}, "neighbours": {"Ca1": "2 N at 2.47 Å (99° apart), 3 Cu (2 at 3.03 and 1 at 3.32 Å), 3 Au (1 at 3.07 and 2 at 3.11 Å) and 1 Ca at 3.28 Å", "Ca2": "3 N (1 at 2.35 and 2 at 2.51 Å), 3 Cu (2 at 3.05 and 1 at 3.34 Å), 2 Au at 3.14 Å and 3 Ca (1 at 3.28 and 2 at 3.36 Å)", "Cu": "1 N at 1.85 Å, 2 Au at 2.49 Å and 6 Ca at 3.03 to 3.34 Å", "Au": "2 Cu at 2.49 Å (98° apart) and 5 Ca (1 at 3.07, 2 at 3.11 and 2 at 3.14 Å)", "N": "1 Cu at 1.85 Å and 5 Ca (1 at 2.35, 2 at 2.47 and 2 at 2.51 Å) [NCuCa₅ octahedron, angles 82 to 99°]"}, "shortest_distances_of_other_pairs_Å": {"Cu–Cu": 3.75, "Au–Au": 3.75}, "lowest_mixture_of_other_formulas": [{"formula": "Ca2AuN", "space_group": "Cmcm", "share_of_atoms": 0.8, "formation_energy_eV_per_atom": -0.92, "structure_is_from": "the Materials Project"}, {"formula": "Cu", "share_of_atoms": 0.2}], "energy_above_that_mixture_meV_per_atom": 86}, "structure": {"cell": {"a": 6.781, "b": 3.745, "c": 8.115, "beta": 108.14}, "sites": [["Ca", "2e", 0.1829, 0.25, 0.3695], ["Ca", "2e", 0.1903, 0.25, 0.9669], ["Cu", "2e", 0.5419, 0.25, 0.7556], ["Au", "2e", 0.7126, 0.25, 0.3083], ["N", "2e", 0.8291, 0.25, 0.832]], "relaxed_in": "r²SCAN", "before_relaxation": {"source": "a calculated one from the Alexandria database", "space_group": "P2_1/m", "cell": {"a": 6.861, "b": 3.774, "c": 8.158, "beta": 108.07}, "sites": [["Ca", "2e", 0.1846, 0.25, 0.3693], ["Ca", "2e", 0.1885, 0.25, 0.9658], ["Cu", "2e", 0.5425, 0.25, 0.7561], ["Au", "2e", 0.7171, 0.25, 0.31], ["N", "2e", 0.8292, 0.25, 0.8328]]}}, "notes_on_the_results": {"notes": ["Through its 2 N, Ca1 shares an edge with 1 Ca, and corners with 6 Ca (Ca–N–Ca 97 to 175°). Through its 3 N, Ca2 shares edges with 3 Ca, and corners with 6 Ca (Ca–N–Ca 96 to 175°). That count leaves out Cu and Au.", "No lower state came from starting with parallel spins. The relaxation ended with a net 0.08 μB in its cell of 10 atoms, which counts as only a trace, so the final run had no spin."]}, "run_times": {"relaxation_and_ground_state": ["The learned potential PET-MAD, first guess at the structure, which DFT may not use (10 atoms): 13 s on 4 vCPUs (AMD EPYC).", "r²SCAN single point, 2 runs (10 atoms): 15 s (50 k-points, spin-polarised) and 15 s (168 k-points, light settings) on 4 vCPUs (Intel Xeon).", "r²SCAN single point, 3 runs (10 atoms): from 11 s (168 k-points, spin-polarised, light settings) to 20 s (432 k-points) on 16 vCPUs (Intel Xeon), summing to 43 s.", "r²SCAN relaxation, 3 runs (10 atoms, 5 steps): from 24 s (432 k-points) to 33 s (200 k-points, spin-polarised) on 16 vCPUs (Intel Xeon), summing to 82 s.", "r²SCAN single point with band energies (10 atoms, 240 k-points, bands at 318 k-points): 14 s on 16 vCPUs (Intel Xeon).", "r²SCAN single point with density of states (10 atoms, 96 k-points, 768-point k-mesh for the density of states): 10 s on 16 vCPUs (Intel Xeon).", "r²SCAN+SOC single point with density of states (10 atoms, 96 k-points, 768-point k-mesh for the density of states): 74 s on 16 vCPUs (Intel Xeon).", "Together these used 62 vCPU-minutes."]}}